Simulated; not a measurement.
{"material": "amorphous B₅₃Si₄₁P₆ oxide", "nominal_atomic_percent": {"B": 19.17, "O": 63.83, "P": 2.17, "Si": 14.83}, "how_its_cells_were_made": "The learned potential PET-MAD-S 1.6 cooled 6 melts of about 100 atoms (starting temperature 4200 to 4500 K) at 110 to 120 K/ps, with its pressure corrected to DFT's, to 45% of their starting temperature, and then to 300 K in a few ps. VASP, in r²SCAN+rVV10 without spin, then relaxed each glass's atoms and volume at 0 K. Springs kept the hot anions from pairing. So fast a quench leaves more disorder than a real glass has, and the composition may really crystallise or unmix.", "caution": "Some of these results are doubtful; see the notes after them.", "cells": 6, "density": {"method": "The volume that VASP's r²SCAN+rVV10 gave after the learned potential's quench.", "known_error": "It was 4% from the measured density (root mean square) in 45 oxide glasses and dense films.", "caution": "Some of these results are doubtful; see the notes after them.", "g_per_cm3": 2.05, "notes_on_the_results": {"caution": ["In cells 1 and 6, 8.8 to 11% of the volume lies over 2.2 Å from any atom, where another cell of this glass has 2%. Such holes can put the density, the conductivity and the dielectric constants far under a dense film's."]}}, "thermal_conductivity": {"method": "Calculated by the harmonic theory of Allen and Feldman, in r²SCAN+rVV10 without spin, by our plane-wave PAW DFT code. That relaxed each cell's atoms again at its volume, to 0.003 eV/Å, and found its force constants by perturbation theory, at 500 eV and Γ. They were interpolated to 4×4×4 wavevectors, with the long-ranged forces of the Born charges. A mode's diffusivity sums its couplings to the others by the heat flux, and we gave that sum's delta function a Gaussian's standard deviation of 1.7 to 1.9 meV, which is four spacings of the lower half of the modes. The modes have Bose–Einstein statistics, and the structure is frozen at every temperature. Anharmonicity, the long free paths of sound waves, any electrons' heat and a film's interfaces are left out.", "known_error": "It usually reads low, and it failed its check on films. For about 55 bulk oxide glasses at room temperature, it gave a median 0.8 of the measured value, and 0.65 to 1.1 for eight in ten. About a quarter of those were measured as diffusivities, which we multiplied by our own heat capacities. For 19 oxide and nitride films the median was 0.8 too, but that range was 0.5 to 1.6, and it predicted the changes between one laboratory's films no better than assuming none. In–Zn and In–Ga–Zn oxides read 0.45 to 0.75, and no oxide of Hf or Zr could be checked. Other temperatures are nearly unchecked, and the cold values can be much lower still, as Si₃N₄'s was at 100 K.", "numerical_tests": "In tests on three to fourteen oxide cells each, other k-points, a higher cutoff or HSE06 moved the value at 300 K by under 2%. Twice the atoms moved Al₂O₃'s by 2%, and SiO₂'s by −1 ± 8%. VASP's force constants, with our own sum, agreed within 3% in two cells.", "cautions": ["Some of these results are doubtful; see the notes after them."], "at_300_k_w_per_m_k": 0.699, "its_standard_error_over_the_cells": 0.02, "by_cell_at_300_k_w_per_m_k": {"1": 0.682, "2": 0.728, "3": 0.673, "4": 0.668, "5": 0.79, "6": 0.65}, "thermal_diffusivity_at_300_k_mm2_per_s": 0.428, "by_temperature_w_per_m_k": {"100 K": 0.348, "150 K": 0.473, "200 K": 0.567, "250 K": 0.64, "300 K": 0.699, "400 K": 0.786, "500 K": 0.847, "600 K": 0.891}, "notes_on_the_results": {"cautions": ["In cell 3, some interpolated modes away from Γ are imaginary, and are left out."]}}, "minimum_thermal_conductivity": {"method": "Cahill and Pohl's formula, for comparison, with the speeds of sound from Voigt's averages of VASP's r²SCAN+rVV10 elastic constants. For those a learned potential proposed how the ions follow a strain.", "known_error": "For about 75 oxides and nitrides, the value at 300 K was a median 1.0 times the measured one, and 0.7 to 1.6 for eight in ten. Such cells' Young's moduli average about a fifth under the measured ones, so the speeds are probably a tenth low.", "longitudinal_and_transverse_speeds_km_per_s": [4.59, 2.76], "at_300_k_w_per_m_k": 0.89, "at_high_temperature_w_per_m_k": 0.98}, "thermodynamics": {"method": "Our harmonic sums over the same r²SCAN+rVV10 modes of our DFT code, at constant volume.", "known_error": "They weren't checked against measurements. They leave out anharmonicity, expansion, the glass transition and the configurational entropy.", "heat_capacity_j_per_g_k": {"100 K": 0.303, "150 K": 0.451, "200 K": 0.582, "250 K": 0.696, "300 K": 0.796, "400 K": 0.956, "500 K": 1.07, "600 K": 1.16}, "vibrational_entropy_at_300_k_j_per_k_and_mole_of_atoms": 13.9, "zero_point_energy_mev_per_atom": 118.0}, "vibrations": {"method": "Our sums over the same harmonic r²SCAN+rVV10 modes and Allen–Feldman diffusivities of our DFT code, with the cells pooled. A participation ratio is 1 where all atoms share a mode's energy equally.", "known_error": "They weren't checked against measurements. In four cells of various glasses, VASP's wavenumbers agreed within about 5 cm⁻¹ (root mean square). So small a cell describes the lowest band poorly, and overstates a localised mode's participation ratio.", "columns": ["per cent of the modes", "their mean diffusivity in mm²/s", "per cent of the conductivity at 300 K", "their mean participation ratio at Γ", "per cent of the infrared intensity at Γ, by the Born charges of every cell"], "by_wavenumber_per_cm": {"0 to 100": [8.1, 0.673, 23.1, 0.44, 0.0], "100 to 200": [10.7, 0.536, 23.4, 0.4, 0.1], "200 to 300": [9.0, 0.481, 16.5, 0.4, 0.4], "300 to 400": [9.5, 0.408, 13.3, 0.41, 1.7], "400 to 500": [9.3, 0.326, 9.0, 0.42, 4.6], "500 to 600": [6.5, 0.259, 4.2, 0.37, 3.5], "600 to 700": [8.4, 0.242, 4.1, 0.24, 3.7], "700 to 800": [5.6, 0.326, 3.0, 0.31, 2.3], "800 to 900": [4.0, 0.177, 0.9, 0.21, 2.9], "900 to 1000": [4.2, 0.12, 0.5, 0.18, 6.0], "1000 to 1100": [5.4, 0.134, 0.5, 0.15, 15.5], "1100 to 1200": [5.4, 0.214, 0.6, 0.19, 14.9], "1200 to 1300": [2.9, 0.119, 0.1, 0.12, 13.4], "1300 to 1400": [5.5, 0.293, 0.4, 0.18, 19.7], "1400 to 1500": [4.4, 0.355, 0.3, 0.16, 9.5], "1500 to 1600": [1.0, 0.253, 0.0, 0.12, 1.6], "2000 to 2100": [0.1, 0.006, 0.0, 0.02, 0.2]}}, "dielectric_response": {"method": "Perturbation theory in r²SCAN+rVV10 by our DFT code, on a shifted 2×2×2 mesh, with the ions' part from the harmonic modes at Γ. One soft mode can dominate that part in a cell, so these are medians over every cell.", "known_error": "These weren't themselves checked against measurements. In 356 oxide cells both constants were a median 2% above those of a method in VASP, whose static constant erred by about 25% against measured oxides. That one was 1.6 to 1.8 times too high for five of nine films with much La or Zr, and only 0.4 to 0.6 of the four highest measured constants, those of Nb₂O₅, SrTa₂O₆, LaLuO₃ and a bismuth borate.", "electronic_dielectric_constant": 2.14, "static_dielectric_constant": 3.66, "mean_born_charges_e": {"B": 2.27, "O": -1.56, "P": 3.35, "Si": 3.28}}, "notes_on_the_results": {"caution": ["In these cells, as last relaxed in r²SCAN+rVV10 by our DFT code, boron has only two neighbours within 2 Å at 1 of 115 sites. The learned potential's fast quench often leaves such atoms, which a real glass needn't have. In r²SCAN+rVV10, cells with them typically have a harmonic mode at 1,800 to 2,100 cm⁻¹, which cells without them lack."]}, "run_times": ["r²SCAN+rVV10 relaxation, perturbation theory with a field and Allen–Feldman sums in our DFT code, 6 runs (97 to 102 atoms): 358 to 624 s each on 16 vCPUs (AMD EPYC)."]}